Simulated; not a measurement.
{"material": "amorphous SiO₂/largely crystalline HfO₂ with an oxide layer of 50% B and 50% La", "family": "dipole layers between amorphous silica and largely crystalline hafnia", "design": {"dopant": "B", "codopant": "La", "share": 50}, "added_cations_1e14_per_cm2": {"B": 3.63, "La": 3.63}, "method": "Learned potentials made this structure. NEP89 quenched the two films, and PET-MAD relaxed them, and then, with every mass set to 25 u, melted the middle of the stack at 5000 K, held it at 3200 K for 4.5 ps, cooled it to 1400 K in 9 ps and then to 100 K, and relaxed it. r²SCAN at 500 eV (PAW, Γ point, dipole correction) then relaxed it for up to 12 steps, towards 0.12 eV/Å. Atoms tagged 0 stayed where the potentials put them, and those tagged 2 moved as one body. The undoped stacks' and crystalline oxides' values were calculated beforehand in the DFT code, with the same PAW files. A threshold shift is the vacuum step of a blank, which is the same stack with a layer of HfO₂, less this stack's.", "check_against_measurements": "This method missed its check: for six elements, differences between mean shifts were 0.32 V off, where 0.25 was allowed and predicting no change gives 0.44. That supports a large change's direction, and not its size. The other quantities are unchecked.", "limits": "There is no silicon channel, gate metal or fixed charge, and the layer was put at the interface by hand. The potentials have no explicit long-range electrostatics. PET-MAD's energies favour large dipoles more than r²SCAN's do, so it probably exaggerates differences between layers. The slab's free faces can set its gap. The melt's height is fixed by an assumed volume for each oxide, which the added thickness mostly repeats.", "note": "This is one small glass. Its step scatters from glass to glass by 0.6 to 1.2 V, depending on the layer, so only the mean of many is a prediction. A state's shares are as the DFT code divides it among the atoms, and another division would give other shares.", "zero_of_the_shifts": "The blank only adds HfO₂ to HfO₂, which should shift nothing, yet its vacuum step lies 0.26 ± 0.05 V from that of the stack with no layer, for an unknown cause. So the zero of these shifts is unsure by about that much, and those from the blank were mostly more negative than the measured ones.", "threshold_shift_of_all_cells_V": {"mean": -0.439, "standard_error": 0.071, "cells": 127, "mean_from_the_stack_with_no_layer": -0.179}, "r2SCAN": {"vacuum_step_hafnia_less_silica_eV": -0.918, "slab_gap_eV": 4.46, "highest_filled_state_shares": {"Si": 0.0, "O": 0.95, "Hf": 0.05, "La": 0.0, "B": 0.0}, "lowest_empty_state_shares": {"Si": 0.0, "O": 0.39, "Hf": 0.45, "La": 0.16, "B": 0.01}, "threshold_shift_V": -0.683, "largest_force_left_eV_per_angstrom": 0.094, "dopants": {"B": {"effective_coordination_number": 2.99, "oxygen_bond_angstrom": 1.371, "share_of_its_oxygens_on_Si": 0.08, "share_of_its_oxygens_on_Hf": 0.75}, "La": {"effective_coordination_number": 5.66, "oxygen_bond_angstrom": 2.455, "share_of_its_oxygens_on_Si": 0.14, "share_of_its_oxygens_on_Hf": 0.81}}, "Si_O_Si_bridges": 46, "oxygens_on_one_Si": 4, "O_O_bonds": 0}, "structure_from_the_learned_potentials": {"cell_angstrom": [10.5, 10.5, 29.0], "elements": "Si Si Si Si O Si O O O O O O O O Si O Si O O O O Si Si O Si O Si Si O Si O Si O O Si O O Si Si O Si O O O Si O Si O O O O O O O O Si O O O Si O O O O O O Si O O O Si O O O O Hf Hf Hf O O Hf O Hf O Hf O O Hf O O Hf Hf O O Hf Hf O O Hf Hf O O O O Hf O O Hf O Hf O O Hf O O O O O O O Hf O O O O Hf Hf O O O O O Hf Hf O O O O O O O O Hf Hf La O O O O O O O O O La B B La B O O La B O", "tags": "10110101010010101001100110010000001010010001110011011111001011010101111012222222211112211112212111111122111221212121221211121121221112221212222211111111111111111111", "positions_angstrom": [[5.88, 0.178, 13.347], [0.029, 0.477, 6.246], [4.406, 1.219, 10.936], [1.46, 1.058, 9.927], [0.359, 4.674, 5.607], [9.382, 2.487, 11.006], [9.82, 3.483, 7.629], [8.754, 1.184, 11.748], [0.684, 6.24, 7.817], [6.837, 9.976, 12.196], [0.181, 1.954, 5.595], [3.672, 9.9, 7.898], [10.171, 7.56, 10.03], [10.15, 7.222, 5.618], [4.557, 3.86, 9.553], [7.643, 7.976, 5.696], [10.294, 6.179, 9.164], [6.54, 6.491, 7.494], [8.519, 3.264, 5.326], [5.038, 0.021, 10.032], [1.148, 8.439, 12.067], [5.299, 6.483, 8.506], [2.772, 0.63, 7.297], [3.943, 5.123, 12.903], [8.25, 10.158, 11.413], [7.267, 3.893, 7.548], [9.726, 9.904, 8.767], [2.866, 5.057, 11.706], [4.418, 3.445, 7.997], [9.18, 8.419, 6.122], [9.658, 9.838, 5.447], [4.358, 3.107, 6.427], [4.987, 6.878, 5.415], [2.139, 1.494, 8.525], [0.064, 4.938, 11.818], [1.559, 10.446, 6.455], [3.509, 8.101, 13.032], [0.732, 6.16, 6.187], [6.57, 6.749, 5.906], [5.198, 7.987, 9.131], [3.713, 6.039, 6.078], [9.44, 8.628, 7.742], [3.912, 6.239, 7.682], [5.119, 2.558, 10.334], [4.25, 9.292, 9.321], [2.673, 6.524, 11.085], [8.556, 4.02, 8.503], [9.779, 0.637, 7.691], [4.838, 1.128, 12.495], [9.966, 6.37, 12.364], [2.232, 6.563, 5.685], [0.363, 2.109, 10.469], [5.429, 5.258, 9.582], [9.131, 8.951, 12.061], [8.441, 3.064, 9.809], [10.225, 7.843, 11.651], [7.074, 5.351, 5.255], [8.817, 5.601, 8.826], [9.537, 3.715, 12.07], [9.993, 3.36, 6.018], [0.37, 5.089, 10.222], [2.758, 1.109, 10.926], [3.708, 4.437, 5.73], [0.607, 10.156, 9.65], [3.584, 1.677, 6.338], [1.501, 4.575, 12.456], [7.146, 3.866, 5.924], [3.207, 4.14, 10.418], [3.091, 8.905, 10.376], [8.443, 10.007, 9.791], [2.682, 8.034, 11.687], [5.812, 2.971, 5.693], [5.301, 2.595, 16.25], [0.825, 6.603, 23.692], [7.829, 6.603, 23.685], [4.328, 10.484, 22.214], [6.078, 2.649, 23.315], [7.828, 10.486, 22.216], [6.078, 4.119, 21.922], [9.58, 6.648, 21.729], [9.577, 2.648, 23.321], [6.862, 1.094, 14.298], [4.179, 9.44, 18.601], [4.523, 2.643, 18.955], [0.9, 9.538, 18.361], [6.079, 6.647, 21.729], [9.579, 4.12, 21.931], [4.093, 4.113, 17.271], [8.79, 2.668, 14.758], [4.414, 5.662, 20.091], [7.568, 9.235, 18.493], [7.828, 5.234, 22.212], [7.824, 3.796, 23.742], [0.631, 2.461, 19.088], [0.828, 5.236, 22.217], [6.786, 3.031, 14.999], [4.271, 0.335, 20.143], [7.963, 7.794, 19.813], [0.895, 3.667, 17.424], [2.674, 1.921, 19.6], [0.761, 0.091, 20.082], [4.466, 5.066, 15.225], [2.575, 1.4, 21.732], [2.577, 9.372, 21.931], [9.444, 1.421, 19.595], [10.295, 7.895, 18.345], [6.0, 0.14, 18.163], [0.826, 10.486, 22.218], [6.08, 1.396, 21.732], [6.328, 6.375, 19.576], [2.574, 6.65, 21.734], [2.628, 0.525, 18.159], [4.328, 5.235, 22.213], [5.955, 4.978, 17.94], [4.33, 6.601, 23.687], [5.66, 8.109, 18.761], [9.577, 9.371, 21.926], [4.329, 3.794, 23.74], [2.591, 3.023, 16.423], [6.079, 9.368, 21.925], [6.145, 1.572, 19.573], [9.438, 0.002, 18.14], [7.898, 5.229, 20.148], [0.827, 1.354, 23.692], [0.83, 5.681, 20.154], [9.506, 6.375, 19.495], [2.578, 2.648, 23.318], [7.765, 0.135, 20.126], [7.826, 9.045, 23.742], [0.825, 9.046, 23.743], [7.515, 4.682, 16.084], [2.52, 4.016, 18.795], [2.626, 6.186, 19.37], [2.577, 7.899, 23.319], [4.328, 9.043, 23.741], [0.828, 3.796, 23.745], [10.218, 2.223, 16.53], [7.828, 1.354, 23.691], [10.036, 8.684, 14.818], [4.327, 1.352, 23.686], [2.578, 4.121, 21.928], [9.577, 1.399, 21.735], [6.078, 7.897, 23.315], [9.577, 7.898, 23.315], [9.544, 6.52, 16.015], [5.844, 3.961, 13.593], [10.265, 5.254, 17.886], [10.477, 4.3, 15.491], [1.41, 7.552, 15.642], [4.98, 9.881, 14.403], [0.999, 9.871, 16.25], [3.884, 9.253, 16.687], [7.843, 2.488, 19.098], [7.939, 8.907, 16.604], [9.006, 0.124, 15.618], [7.105, 5.26, 17.236], [4.737, 4.683, 13.932], [3.713, 7.459, 15.189], [9.814, 3.109, 15.521], [7.818, 6.303, 17.784], [2.518, 8.286, 19.053], [3.684, 0.847, 15.82], [0.719, 8.715, 15.496], [3.28, 6.006, 17.458]]}, "structure_after_r2SCAN": {"cell_angstrom": [10.5, 10.5, 29.0], "elements": "Si Si Si Si O Si O O O O O O O O Si O Si O O O O Si Si O Si O Si Si O Si O Si O O Si O O Si Si O Si O O O Si O Si O O O O O O O O Si O O O Si O O O O O O Si O O O Si O O O O Hf Hf Hf O O Hf O Hf O Hf O O Hf O O Hf Hf O O Hf Hf O O Hf Hf O O O O Hf O O Hf O Hf O O Hf O O O O O O O Hf O O O O Hf Hf O O O O O Hf Hf O O O O O O O O Hf Hf La O O O O O O O O O La B B La B O O La B O", "tags": "10110101010010101001100110010000001010010001110011011111001011010101111012222222211112211112212111111122111221212121221211121121221112221212222211111111111111111111", "positions_angstrom": [[6.087, 0.203, 13.206], [0.029, 0.477, 6.246], [4.413, 1.209, 10.939], [1.475, 1.068, 9.933], [0.359, 4.674, 5.607], [9.439, 2.518, 10.987], [9.82, 3.483, 7.629], [8.876, 1.171, 11.696], [0.684, 6.24, 7.817], [6.896, 9.968, 12.0], [0.181, 1.954, 5.595], [3.672, 9.9, 7.898], [10.197, 7.556, 10.039], [10.15, 7.222, 5.618], [4.563, 3.856, 9.544], [7.643, 7.976, 5.696], [10.298, 6.178, 9.166], [6.54, 6.491, 7.494], [8.519, 3.264, 5.326], [5.03, 0.016, 10.027], [1.245, 8.446, 12.033], [5.299, 6.483, 8.506], [2.772, 0.63, 7.297], [4.113, 5.067, 12.748], [8.346, 10.162, 11.349], [7.267, 3.893, 7.548], [9.726, 9.904, 8.767], [2.943, 5.054, 11.654], [4.418, 3.445, 7.997], [9.18, 8.419, 6.122], [9.658, 9.838, 5.447], [4.358, 3.107, 6.427], [4.987, 6.878, 5.415], [2.139, 1.494, 8.525], [0.144, 4.947, 11.822], [1.559, 10.446, 6.455], [3.722, 8.209, 12.848], [0.732, 6.16, 6.187], [6.57, 6.749, 5.906], [5.218, 7.989, 9.125], [3.713, 6.039, 6.078], [9.44, 8.628, 7.742], [3.912, 6.239, 7.682], [5.108, 2.557, 10.344], [4.264, 9.289, 9.295], [2.731, 6.525, 11.062], [8.556, 4.02, 8.503], [9.779, 0.637, 7.691], [4.874, 1.089, 12.495], [10.077, 6.389, 12.406], [2.232, 6.563, 5.685], [0.423, 2.173, 10.446], [5.439, 5.253, 9.576], [9.227, 8.981, 12.04], [8.458, 3.072, 9.815], [10.318, 7.856, 11.652], [7.074, 5.351, 5.255], [8.817, 5.601, 8.826], [9.593, 3.738, 12.064], [9.993, 3.36, 6.018], [0.388, 5.099, 10.222], [2.763, 1.097, 10.951], [3.708, 4.437, 5.73], [0.585, 10.185, 9.674], [3.584, 1.677, 6.338], [1.591, 4.582, 12.434], [7.146, 3.866, 5.924], [3.182, 4.138, 10.344], [3.043, 8.896, 10.256], [8.437, 9.99, 9.743], [2.766, 8.05, 11.612], [5.812, 2.971, 5.693], [5.737, 2.658, 15.975], [1.391, 6.702, 23.365], [8.394, 6.701, 23.358], [4.894, 10.583, 21.887], [6.643, 2.747, 22.988], [8.393, 10.584, 21.889], [6.643, 4.218, 21.595], [10.145, 6.746, 21.402], [10.142, 2.747, 22.994], [7.115, 1.184, 13.997], [4.733, 9.533, 18.321], [5.069, 2.763, 18.676], [1.454, 9.6, 18.034], [6.644, 6.745, 21.402], [10.144, 4.218, 21.604], [4.608, 4.204, 16.991], [9.136, 2.623, 14.637], [4.96, 5.746, 19.767], [8.1, 9.311, 18.188], [8.394, 5.332, 21.884], [8.389, 3.895, 23.415], [1.163, 2.554, 18.787], [1.394, 5.334, 21.89], [7.139, 3.122, 14.685], [4.818, 0.45, 19.829], [8.496, 7.857, 19.484], [1.399, 3.735, 17.115], [3.218, 2.038, 19.301], [1.29, 0.158, 19.749], [4.982, 5.141, 14.953], [3.14, 1.498, 21.405], [3.142, 9.471, 21.604], [9.992, 1.479, 19.263], [10.82, 7.995, 18.034], [6.538, 0.22, 17.87], [1.391, 10.585, 21.89], [6.645, 1.495, 21.404], [6.873, 6.449, 19.245], [3.139, 6.749, 21.406], [3.158, 0.66, 17.86], [4.893, 5.333, 21.886], [6.47, 5.076, 17.593], [4.895, 6.7, 23.36], [6.195, 8.183, 18.441], [10.142, 9.469, 21.598], [4.894, 3.892, 23.413], [3.073, 3.165, 16.087], [6.644, 9.467, 21.598], [6.694, 1.665, 19.25], [9.963, 0.062, 17.804], [8.452, 5.313, 19.812], [1.392, 1.452, 23.365], [1.379, 5.776, 19.832], [10.061, 6.458, 19.162], [3.143, 2.746, 22.99], [8.319, 0.219, 19.808], [8.392, 9.143, 23.415], [1.39, 9.144, 23.416], [7.924, 4.832, 15.656], [3.036, 4.108, 18.474], [3.17, 6.301, 19.066], [3.142, 7.997, 22.992], [4.894, 9.142, 23.414], [1.393, 3.895, 23.418], [10.778, 2.226, 16.225], [8.393, 1.452, 23.364], [10.53, 8.713, 14.561], [4.892, 1.45, 23.359], [3.143, 4.219, 21.601], [10.142, 1.498, 21.408], [6.643, 7.995, 22.988], [10.142, 7.996, 22.988], [10.031, 6.555, 15.646], [6.144, 3.96, 13.224], [10.827, 5.36, 17.545], [10.849, 4.306, 15.175], [1.921, 7.609, 15.378], [5.359, 9.807, 14.29], [1.526, 9.952, 15.911], [4.275, 9.344, 16.466], [8.398, 2.554, 18.755], [8.378, 8.988, 16.286], [9.485, 0.168, 15.332], [7.591, 5.372, 16.854], [5.08, 4.696, 13.657], [4.257, 7.557, 14.975], [10.231, 3.102, 15.283], [8.352, 6.371, 17.418], [3.057, 8.387, 18.788], [3.974, 0.93, 15.528], [1.228, 8.76, 15.215], [3.831, 6.119, 17.166]]}, "run_times": ["melt and quench of 2 cells with the learned potential PET-MAD, 64 runs (164 atoms): 2,577 to 6,967 s each on 4 vCPUs (AMD EPYC, Intel Xeon).", "r²SCAN relaxation, 128 runs (164 atoms): 108 to 1,309 s each on 16 vCPUs (AMD EPYC, Intel Xeon).", "HSE06 single point, 4 runs (164 atoms): 462 to 639 s each on 16 vCPUs (AMD EPYC)."]}